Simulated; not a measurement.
{"formula": "V5GaSi2", "space_group": "I4/mcm", "property": "electric field gradients and quadrupole couplings", "method": {"name": "r²SCAN", "program": "dft", "known_error": "In our tests on 74 crystals, none a known magnet or with a U, 83 quadrupole couplings lay typically 10% from the measured ones, but small ones can be far off, and in four salts with nearly degenerate d orbitals Fe's Mössbauer splittings were mostly 1.6 to 3 times too large."}, "notes": ["The gradients are for atoms at rest. Vzz is the tensor's principal value of largest size. A coupling is the size of eQVzz/h, for the isotope's tabulated quadrupole moment Q (Stone, IAEA, INDC(NDS)-0833, 2021). A site's number counts its element's sites in the structure's order.", "The gradients are those of the magnetic state, whose order, uneven filling of the orbitals or slight distortion can give a site a gradient or an asymmetry that the structure's symmetry forbids. Where it makes a site's atoms differ, the largest is given. An NQR line leaves out the hyperfine field of that order, which would split it."], "caution": "Some of these results are doubtful; see the notes after them.", "values": {"sites": {"V1": {"Vzz_1e21_V_per_m2": -3.84, "asymmetry": 0.0, "isotope": "51V", "quadrupole_coupling_size_MHz": 4.82, "highest_NQR_line_MHz": 1.03}, "V2": {"Vzz_1e21_V_per_m2": -1.77, "asymmetry": 0.66, "isotope": "51V", "quadrupole_coupling_size_MHz": 2.22, "highest_NQR_line_MHz": 0.454}, "Si": {"Vzz_1e21_V_per_m2": 2.67, "asymmetry": 0.42}, "Ga": {"Vzz_1e21_V_per_m2": 0.67, "asymmetry": 0.0, "Vzz_axis": "along c (towards a neighbouring Ga)", "isotope": "69Ga", "quadrupole_coupling_size_MHz": 2.75, "highest_NQR_line_MHz": 1.38}}}, "structure": {"cell": {"a": 9.448, "c": 4.766}, "sites": [["V", "4b", 0, 0.5, 0.25], ["V", "16k", 0.0777, 0.2319, 0], ["Si", "8h", 0.1643, 0.6643, 0], ["Ga", "4a", 0, 0, 0.25]], "relaxed_in": "r²SCAN", "starting_structure": "a guess, made by putting other elements into a structure that a learned potential had relaxed, and scaling its cell"}, "ground_state": {"method": "r²SCAN", "program": "dft", "energy_above_hull_meV_per_atom": 14, "magnetic_order": "antiferromagnetic"}, "notes_on_the_results": {"notes": ["By Löwdin's projections, Ga's p orbital along the axis of Vzz holds 0.82 electrons, and the two across it 0.96 each on average. These counts move charge from anions to cations, so they compare only between sites with like neighbours, and to about 0.03 electron. In our tests an imbalance of under 0.2 electron followed the gradient poorly.", "At V1, V2 and Si, a coarser mesh of k-points may change the gradient by up to a quarter, or by 0.04 × 10²¹ V/m² where it is small.", "The remaining notes are on the crystal's structure and ground state.", "DFT often gives a metal weak moments that the real one lacks, so this one's may not be real."]}, "run_times": {"this_property": ["r²SCAN single point with electric field gradients, 2 runs (16 atoms, spin-polarised): 77 s (648 k-points) and 2.2 min (1,029 k-points) on 16 vCPUs (Intel Xeon).", "r²SCAN single point (16 atoms, 648 k-points, spin-polarised): 89 s on 16 vCPUs (Intel Xeon).", "Together these used 79 vCPU-minutes."]}}